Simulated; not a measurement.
{"formula": "K4U3HfS8", "space_group": "R-3m", "property": "magnetic ground state among collinear orders", "method": {"name": "r²SCAN+rVV10", "program": "dft", "known_error": "On compounds of Ce, Yb and the actinides in our tests, it told rightly whether a magnet has a net moment or is an antiferromagnet in 29 of 41, and gave moments to 30 of 43 that have no magnetic order. Its competing phases and elements may have used any of our builds. Put on one zero, their energies agreed within 0.13 meV per atom in nine of ten, but about one magnetic run in fifty ended in another state."}, "notes": ["The moments are spins alone, and a site's is that within a sphere whose radius is about 0.4 of its atom's shortest bond.", "The values with spin–orbit coupling rest on a further run, with no atom moved and the spins started along c. All the others leave it out. A small change in an actinide's spin doesn't show that the coupling matters little.", "A partly filled 5f shell has several states in r²SCAN, and a calculation can end in one that is up to 0.1 eV per atom above the lowest, with another gap and another ranking of the magnetic orders. In our tests, r²SCAN's volumes for metals with moments on uranium ran from 4% too small to 7% too large.", "The moments on uranium are the spins alone, without the orbital moment, which opposes the spin and is usually as large or larger. The real moments on uranium, and their order, may be quite different, and in many such metals they vanish.", "DFT can miss strong correlation in the 5f bands of uranium, so the real states at the Fermi level may be quite different.", "r²SCAN+rVV10 can give a metal moments that are too large, or that the real one lacks, and can choose the wrong order."], "caution": "Some of these results are doubtful; see the notes after them.", "structure": {"cell": {"a": 7.936, "c": 22.147}, "sites": [["K", "3a", 0, 0, 0], ["K", "9e", 0.5, 0, 0], ["U", "9d", 0.5, 0, 0.5], ["Hf", "3b", 0, 0, 0.5], ["S", "6c", 0, 0, 0.2393], ["S", "18h", 0.156, 0.844, 0.5683]], "relaxed_in": "r²SCAN+rVV10", "starting_structure": "a calculated one from the Alexandria database"}, "values": {"magnetic_order": "antiferromagnetic", "kind_of_order_is_decided_in_this_method": false, "net_moment_μB_per_formula_unit": 0.0, "site_moments_μB": {"U": [2.48, -2.48], "Hf": [0.21, -0.21]}, "with_spin_orbit": {"sizes_of_spin_moments_μB": {"U": 2.34, "Hf": 0.23}}, "without_it_on_the_same_k_points": {"sizes_of_spin_moments_μB": {"U": 2.5, "Hf": 0.23}}, "list_of_orders": [{"order": "the ground state's order (spins opposed in none of the U–U pairs at 3.97 Å and all at 7.73 Å)", "energy_meV_per_magnetic_atom": -1.8}, {"order": "parallel spins", "energy_meV_per_magnetic_atom": 0}, {"order": "spins opposed in 1/3 of the U–U pairs at 3.97 Å and 5/6 at 7.73 Å", "energy_meV_per_magnetic_atom": 9.0}, {"order": "spins opposed in 1/3 of the U–U pairs at 3.97 Å and 2/3 at 7.73 Å", "energy_meV_per_magnetic_atom": 18.3}]}, "ground_state": {"method": "r²SCAN+rVV10", "program": "dft", "energy_above_hull_meV_per_atom": 28}, "notes_on_the_results": {"notes": ["By their coarse meshes of k-points, the list's energies can be several meV off.", "The magnetic order is undecided, since the lowest states are too close to rank with confidence. One of them has a net moment of 9.5 μB per formula unit, and the values are for another. Spins are parallel out to 6.87 Å, and opposed in all of the U–U pairs at 7.73 Å and in none at 7.94 Å. The spins form alternating (001) layers, 7.4 Å apart.", "This is the lowest state found from seven collinear starts. The list's distances and energies, per U, are from rougher runs with fewer k-points, on the structure relaxed from parallel spins. With the full k-points, and relaxed only where that promised a gain, this state lies 3.4 meV per U below parallel spins. Relaxing this order promised next to no gain, so its structure is the one to which the parallel start relaxed. The list leaves out further states, from +32 up.", "Spin–orbit coupling takes the ground state's density of states at the Fermi level from 0.34 to 0.43 per eV per atom."]}}